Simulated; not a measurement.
{"formula": "KZr(HPO4)(PO4)", "space_group": "P2/c", "property": "point defect", "of": {"defect": "interstitial K"}, "method": {"name": "r²SCAN supercell at one k-point, searched from several starting structures in PBEsol, relaxed in VASP, given its energies by single points in our DFT code, corrected for its size, and set against HSE06's band edges", "program": "VASP 6.6.1 for the supercells' structures, with our DFT code for their energies, our DFT code for the band edges and the permittivity, and pydefect 0.10.1 for the correction", "known_error": "This sort of defect wasn't checked systematically, but donors' levels deeper than 0.1 eV were 0.4 eV from measured ones on average, and anion vacancies' 0.6 eV; formation energies were 0.5 eV off for Schottky and Frenkel pairs, nearly all in halides, and a like calculation of neutral oxygen vacancies was 0.8 eV off. All those tests but the oxygen vacancies' had VASP's energies for the supercells, and not our DFT code's. The cells weren't relaxed again in our DFT code, which would usually change the energies only slightly. A capture's relaxation and emission peak are more sensitive to that."}, "notes": ["Charges from +1 to −1 were calculated, in a supercell of 104 atoms whose images lie 10.7 Å apart. There, at one mean-value k-point, away from Γ, VASP relaxed six defect structures with PBEsol, and then, with r²SCAN, the best at each charge that the defect held. A relaxation stops, often at its first step in the second functional, once it is predicted to gain under 4 meV more in the first or 8 meV in the second, and that gain is counted. One that runs out of steps may have up to 50 meV left. The size correction (after Kumagai and Oba) uses a static permittivity of 7.7 to 8.5 by axis.", "Only its likeliest places were calculated, so a lower one may have been missed. Only the nearest neighbours are listed, so longer bonds may be left out. HSE06 often makes so wide a gap too narrow, by a few tenths of an eV or, in the widest, by over 2 eV, so levels may lie further from one edge or both than is given, and one just inside the true gap may be missed. The edges' error also passes into the formation energies of charged states, and of those with a shallow or localised carrier.", "The remaining notes are on the crystal's structure and ground state.", "The gap in r²SCAN is typically 20 to 30% too narrow, by our tests."], "caution": "Some of these results are doubtful; see the notes after them.", "structure": {"cell": {"a": 9.278, "b": 5.382, "c": 16.589, "beta": 114.28}, "sites": [["K", "2e", 0, 0.0244, 0.25], ["K", "2f", 0.5, 0.9381, 0.25], ["Zr", "4g", 0.2527, 0.2256, 0.4982], ["H", "4g", 0.2528, 0.4634, 0.2425], ["P", "4g", 0.1627, 0.2733, 0.111], ["P", "4g", 0.3347, 0.2747, 0.8847], ["O", "4g", 0.0126, 0.2408, 0.4098], ["O", "4g", 0.1942, 0.4925, 0.5698], ["O", "4g", 0.2263, 0.0418, 0.0839], ["O", "4g", 0.254, 0.296, 0.7846], ["O", "4g", 0.2548, 0.2913, 0.2142], ["O", "4g", 0.2639, 0.0554, 0.9161], ["O", "4g", 0.3126, 0.4857, 0.4285], ["O", "4g", 0.4874, 0.2223, 0.5865]], "relaxed_in": "r²SCAN", "starting_structure": "a calculated one from the Materials Project"}, "values": {"host_band_gap_eV": 6.18, "stable_charges": [1, 0], "further_charges_may_be_stable": true, "transition_levels": [{"charges": "+1/0", "above_valence_band_eV": 4.82, "below_conduction_band_eV": 1.36, "kind": "electron localised at the defect"}], "formation_energy_with_fermi_level_at_valence_band_top_eV": {"+1": -2.48, "0": 2.34}, "formation_energy_with_fermi_level_in_mid_gap_eV": 0.61, "growth_for_these_energies": {"favours_the_defect": "most", "chemical_potentials_from_elements_at_0_K_eV": {"K": -2.76}, "in_equilibrium_with": ["the phases into which the crystal would decompose, in its place", "H₂ gas at 1000 K and 1 bar", "solid KH₂PO₄ from the Materials Project", "solid KZr₂(PO₄)₃ from the Materials Project", "solid K₂Zr(PO₄)₂ from the Materials Project"]}, "opposite_growth": {"chemical_potentials_from_elements_at_0_K_eV": {"K": -3.81}, "in_equilibrium_with": ["the phases into which the crystal would decompose, in its place", "O₂ gas at 1000 K and 1 bar", "solid KH₂PO₄ from the Materials Project", "solid KZr₂(PO₄)₃ from the Materials Project", "solid ZrP₂O₇ (structure by analogy)", "solid K(H₃PO₄)(H₂PO₄) from the Materials Project"], "adds_to_formation_energy_eV": 1.04}, "unpaired_electrons": {"+1": 0, "0": 1}, "capture_of_a_carrier": {"charge_before": 0, "captures": "hole", "zero_phonon_line_eV": 4.82, "relaxation_energy_eV": 1.32, "mean_phonon_energy_meV": 100, "huang_rhys_factor": null, "classical_barrier_to_nonradiative_capture_eV": 2.32, "emission_peak_if_radiative_eV": 3.5, "emission_width_at_300_K_eV": 0.87}}, "ground_state": {"method": "r²SCAN", "program": "our DFT code", "energy_above_hull_meV_per_atom": 5, "magnetic_order": "none"}, "notes_on_the_results": {"notes": ["Aligned by the mean electrostatic potential, HSE06's valence-band top lies 0.81 eV below r²SCAN's, and its conduction-band bottom 0.36 eV above r²SCAN's, whose gap is 5.01 eV with the supercell's settings. Unless it is said below, a deep level stays put while those edges move, so its depth changes by that edge's shift.", "The formation energies and levels are from single points in our DFT code with r²SCAN, at the same k-point, on the structures that VASP relaxed: the perfect cell's and the defect's at charges of +1 and −1, and also as the trapped electron distorts it. The elements' energies are our DFT code's too, as the chemical potentials are. The structures, the spins, the orbitals that decide which states count and the relaxation that follows a capture are VASP's. So are r²SCAN's own gap and band edges above, and the energy by which the perfect crystal traps a carrier, which therefore compares only roughly with the energies here.", "At the level (+1/0) the electron is localised on a single Zr (one with 6 O neighbours). Its energy is taken from the orbital that it fills, in the distorted cell with that orbital empty, since r²SCAN would spread it out, and moves with the conduction-band bottom from r²SCAN to HSE06. It isn't known whether the defect can turn negative, since no starting structure put a second electron into the first one's distortion.", "At a charge of +1, it has 11 O at 2.69 to 3.27 Å, 1 H at 2.75 Å and 2 P at 3.03 to 3.11 Å. At a charge of 0 the defect has the localised electron. 86% of its orbital is on one Zr. The Zr's 6 bonds to O, of 2.04 to 2.10 Å, lengthen by between 0.03 and 0.16 Å. Two other bonds of 1.45 to 1.52 Å, each between one H and one O, shorten by between 0.22 and 0.37 Å. Farther out, one H at 5.19 Å moves most, by 0.37 Å.", "These energies put the crystal 5 meV per atom above its competing phases of other formulas, which is within the functional's error, so it is taken as level with them, which narrows the chemical potentials' range or fixes them. From its element at 0 K, whatever else that would form, it costs 2.76 eV less.", "At a charge of 0 the defect can capture a hole from the valence-band top, which frees 4.82 eV. The atoms then move, by 4.0 amu^½ Å in mass-weighted distance, and give 1.32 eV to phonons, so the emission peaks at 3.50 eV. Of that relaxation, 0.45 eV is the correction for the cell's size, mostly for the ions' polarisation beyond it. The motion and its forces are only those within the cell. By the forces that set off that motion, the phonons' mean energy is 100 meV, and so the Huang–Rhys factor is 13. That makes the band 0.86 eV wide at half its height in the cold, and 0.87 eV at 300 K. The two states' parabolas cross 2.3 eV up, which is the classical barrier to capture without light. Any error in HSE06's gap passes into these energies. Stiff modes rule the phonons' mean energy, and far softer ones the atoms' motion, so that Huang–Rhys factor can't be trusted. The hole is taken from its band's edge, though by this method it first traps itself in this crystal, by 1.21 eV, which would lower the zero-phonon line by as much. In our tests in GaN, this method's emission peaks were 0.15 to 0.9 eV too low.", "By this method an electron also traps itself in the perfect crystal, by 0.86 eV, so no more than the rest of its depth binds it to the defect.", "H₂ and O₂ are taken as no richer than at 1000 K and 1 bar, and all else is at 0 K. With the Fermi level less than 2.48 eV above the valence-band top its energy is below zero, so it would form until it had pushed the Fermi level back."]}, "run_times": {"this_property": ["Our DFT code, r²SCAN single point (52 atoms, 12 k-points): 11 s on 16 vCPUs (AMD EPYC).", "Our DFT code, HSE06 single point with band energies (52 atoms, 8 k-points, bands at 3 k-points): 2.7 min on 32 vCPUs (AMD EPYC).", "Our DFT code, r²SCAN single point with band energies (52 atoms, 30 k-points, bands at 4 k-points): 17 s on 16 vCPUs (AMD EPYC).", "Our DFT code, r²SCAN DFPT Γ-point phonons, permittivity and Born charges with their ground state (52 atoms, 12 k-points, further k-points of its own for the field's response): 2.7 min on 16 vCPUs (AMD EPYC).", "pydefect, finite-size charge corrections, 15 runs: 2 to 3 s each on 4 vCPUs (AMD EPYC), summing to 37 s.", "Our DFT code, r²SCAN single point, 4 runs (1 k-point): from 54 s (104 atoms) to 97 s (105 atoms, charged cell) on 4 vCPUs (Intel Xeon), summing to 4.8 min.", "Our DFT code, r²SCAN single point with band energies (52 atoms, 30 k-points, bands at 12 k-points): 2.2 min on 4 vCPUs (Intel Xeon).", "Its runs, timed or not, include those on the perfect crystal, and any on an element, but not those behind its hull of competing phases."]}}